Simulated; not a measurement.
{"formula": "TlPbI3", "space_group": "Cmcm", "property": "relaxed structure and ground state", "method": {"name": "revPBE+D3", "program": "dft", "in_general": "The crystal is relaxed with density functional theory in a plane-wave PAW code, using revPBE+D3, with spin. That is revPBE, a GGA functional, with the D3(BJ) correction for dispersion forces. DFT starts from a learned potential's guess (PET-MAD or PET-OMat) where that lies near the starting structure, and from the starting structure too where the guess goes far. A few collinear magnetic orders are tried wherever a moment survives, and the relaxation keeps the starting symmetry unless such an order lowers it. All this is at 0 K, for perfectly ordered crystals, without zero-point energy, spin–orbit coupling or a Hubbard U.", "caveats": ["Spin–orbit coupling, which is left out, may narrow this gap. In our tests on 186 insulators with lead, pooled over methods from PBE and r²SCAN to hybrids and G₀W₀, it took 0.3 eV off the gap in the median, and up to 1.4."]}, "caution": "Some of these results are doubtful; see the notes after them.", "values": {"volume_Å3_per_atom": 42.32, "density_g_per_cm3": 6.22, "formation_energy_eV_per_atom": -0.652, "band_gap_eV": 2.13, "least_direct_gap_eV": 2.13, "magnetic_order": "none"}, "structure": {"cell": {"a": 4.656, "b": 14.986, "c": 12.13}, "sites": [["Tl", "4c", 0, 0.2518, 0.25], ["Pb", "4a", 0, 0, 0], ["I", "4c", 0, 0.9345, 0.25], ["I", "8f", 0, 0.3559, 0.55]], "relaxed_in": "revPBE+D3", "starting_structure": "a measured one from the Crystallography Open Database", "before_relaxation": {"space_group": "Cmcm", "cell": {"a": 4.625, "b": 14.885, "c": 11.857}, "sites": [["Tl", "4c", 0, 0.2489, 0.25], ["Pb", "4a", 0, 0, 0], ["I", "4c", 0, 0.9224, 0.25], ["I", "8f", 0, 0.3564, 0.5565]]}}, "measured": ["Measured at an unlisted temperature: a = 4.625 Å, b = 14.885 Å and c = 11.857 Å (Zeitschrift für Naturforschung B 32, 975, 1977; COD 7221381). The relaxed volume is 3.7% larger. In the measured cell, the relaxed fractional coordinates put every atom within 0.18 Å of its measured place."], "notes_on_the_results": {"notes": ["Relaxed TlPbI₃: space group Cmcm, 10 atoms in the primitive cell, 42.32 Å³ per atom, 6.22 g/cm³", "Neighbours: Tl has 8 I (2 at 3.59, 4 at 3.73 and 2 at 3.96 Å). Pb has 6 I (2 at 3.19 and 4 at 3.23 Å) [PbI₆ octahedron]. I1 has 2 Pb at 3.19 Å (144° apart) and 2 Tl at 3.59 Å. I2 has 2 Pb at 3.23 Å (92° apart) and 3 Tl (2 at 3.73 and 1 at 3.96 Å).", "Formation energy: −0.652 eV per atom, from hcp Tl (space group P6_3/mmc), fcc Pb (space group Fm-3m) and solid I₂ (space group Cmce).", "D3's coefficients for Tl aren't steady in this crystal. As its lengths go from 85% to 102%, their change moves D3's energy by 38 meV per atom, by the program s-dftd3. In our tests of HSE06+D3, crystals in which it moved by over 8 meV per atom typically came out 2% larger in volume than in r²SCAN+rVV10, and others 3% smaller. So this cell and its energy may be false.", "Magnetism: no moments survive from a start with parallel spins.", "Band gap (revPBE+D3): 2.13 eV, direct, at the zone-boundary point k = (0, 1, 0). Spin–orbit coupling, which is left out, may narrow this gap. In our tests on 186 insulators with lead, pooled over methods from PBE and r²SCAN to hybrids and G₀W₀, it took 0.3 eV off the gap in the median, and up to 1.4. Here k is in the reciprocal axes of the conventional cell."], "on_the_method": {"caveats": ["D3's coefficients for Tl aren't steady in this crystal. As its lengths go from 85% to 102%, their change moves D3's energy by 38 meV per atom, by the program s-dftd3. In our tests of HSE06+D3, crystals in which it moved by over 8 meV per atom typically came out 2% larger in volume than in r²SCAN+rVV10, and others 3% smaller. So this cell and its energy may be false.", "D3's coefficients change steeply with this crystal's size, which may have given it a false cell, energy, modulus or magnetic order."]}}, "run_times": {"this_calculation": ["revPBE+D3 single point (10 atoms, 24 k-points, spin-polarised): 13 s on 4 vCPUs (AMD EPYC).", "revPBE+D3 relaxation (10 atoms, 24 k-points, 12 steps): 24 s on 4 vCPUs (AMD EPYC).", "revPBE+D3 relaxation (10 atoms, 96 k-points, 5 steps): 7 s on 16 vCPUs (AMD EPYC).", "revPBE+D3 single point with band energies, 2 runs (10 atoms, 24 k-points): 8 s (bands at 10 k-points) and 37 s (bands at 49 k-points) on 4 vCPUs (AMD EPYC).", "s-dftd3, D3 dispersion energies at several volumes (10 atoms): 1 s on 4 vCPUs (Intel Xeon).", "Together these used 7.4 vCPU-minutes."]}}